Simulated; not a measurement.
{"formula": "Ba2InO3Cl", "space_group": "P4/nmm", "property": "electronic permittivity and Born charges", "method": {"name": "HSE06 perturbation theory, with the ions held, on the structure from r²SCAN", "program": "dft", "known_error": "In our tests of HSE06 on 19 crystals without moments, the electronic permittivity was typically 2% from the measured one, and at worst 35% too low."}, "notes": ["Those differ slightly, which adds to the error of any difference between the runs, and can by itself fail a check.", "The indices and the reflectance, at normal incidence, hold well below the gap and above the vibrations, and the polarisability is by Clausius and Mossotti's relation. A single permittivity is a mean over directions, and the single index and the reflectance follow from the mean electronic permittivity. The principal indices are listed lowest first, and the birefringence is their spread.", "Tensors have x along a and y in the plane of a and b, and a Born tensor is that of the atom at its site's listed position, with a row for each direction of the field. An element's sites are numbered in the structure's order.", "The structure's stability wasn't tested in HSE06.", "The remaining notes are on the crystal's structure and ground state.", "The gap in r²SCAN is typically 20 to 30% too narrow, by our tests."], "caution": "Some of these results are doubtful; see the notes after them.", "structure": {"origin_choice": 2, "cell": {"a": 4.238, "c": 15.067}, "sites": [["Ba", "2c", 0.25, 0.25, 0.0946], ["Ba", "2c", 0.25, 0.25, 0.3511], ["In", "2c", 0.25, 0.25, 0.7868], ["O", "2c", 0.25, 0.25, 0.9255], ["O", "4f", 0.75, 0.25, 0.237], ["Cl", "2c", 0.25, 0.25, 0.5751]], "relaxed_in": "r²SCAN", "starting_structure": "a calculated one from the Materials Project"}, "values": {"electronic_permittivity": 3.66, "refractive_index": 1.91, "principal_refractive_indices": [1.903, 1.92, 1.92], "birefringence": 0.016, "reflectance_below_the_gap": 0.098, "electronic_polarisability_Å3_per_formula_unit": 15.2, "electronic_permittivity_tensor": [[3.69, 0, 0], [0, 3.69, 0], [0, 0, 3.62]], "born_charges_e": [{"site": "Ba1", "mean": 2.58, "tensor": [[2.47, 0, 0], [0, 2.47, 0], [0, 0, 2.81]]}, {"site": "Ba2", "mean": 2.65, "tensor": [[2.6, 0, 0], [0, 2.6, 0], [0, 0, 2.76]]}, {"site": "In", "mean": 3.22, "tensor": [[3.53, 0, 0], [0, 3.53, 0], [0, 0, 2.6]]}, {"site": "O1", "mean": -2.31, "tensor": [[-2.08, 0, 0], [0, -2.08, 0], [0, 0, -2.78]]}, {"site": "O2", "mean": -2.38, "tensor": [[-2.26, 0, 0], [0, -2.97, 0], [0, 0, -1.9]]}, {"site": "Cl", "mean": -1.39, "tensor": [[-1.3, 0, 0], [0, -1.3, 0], [0, 0, -1.59]]}]}, "ground_state": {"method": "r²SCAN", "program": "dft", "energy_above_hull_meV_per_atom": 0, "magnetic_order": "none"}, "notes_on_the_results": {"notes": ["The field's k-mesh was a little too coarse. So HSE06's response is corrected by two thirds of the change that r²SCAN shows from that mesh to a converged one, since HSE06's electronic permittivity changed by about that share in our tests. Uncorrected, the mean electronic permittivity is 3.65."]}, "run_times": {"this_property": ["HSE06 single point (14 atoms, 16 k-points): 12 s on 16 vCPUs (AMD EPYC).", "HSE06 DFPT permittivity and Born charges with their ground state (14 atoms, 16 k-points): 4.0 min on 16 vCPUs (AMD EPYC).", "r²SCAN DFPT permittivity and Born charges with their ground state (14 atoms, 16 k-points): 68 s on 4 vCPUs (AMD EPYC).", "r²SCAN DFPT permittivity and Born charges with their ground state (14 atoms, 32 k-points, further k-points of its own for the field's response): 14 s on 16 vCPUs (AMD EPYC).", "Together these used 75 vCPU-minutes."]}}